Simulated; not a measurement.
{"formula": "Ba2InPuO6", "space_group": "P-1", "property": "band gap", "method": {"name": "HSE06, without phonons or spin–orbit coupling", "program": "dft", "known_error": "We have no test on such magnets, and in our tests on four magnetic dioxides of actinides HSE06 missed the measured gap by 0.3 eV on average."}, "notes": ["The least direct gap is taken within one spin.", "Spin–orbit coupling, which is left out, splits a partly filled f shell, and may change this gap markedly.", "Coordinates of k are in the reciprocal axes of the conventional cell.", "The remaining notes are on the crystal's structure and ground state.", "A partly filled 5f shell has several states in r²SCAN, and a calculation can end in one that is up to 0.1 eV per atom above the lowest, with another gap and another ranking of the magnetic orders. An order of the 5f electrons can distort a crystal far more here than it really does: in our tests it strained a cubic one by 3.5%.", "r²SCAN puts the filled 5f levels of plutonium too high and the empty ones too low, so the real gap may be much wider than r²SCAN's, as it was by 1.5 to 2 eV in our tests of three dioxides.", "r²SCAN can choose the wrong magnetic order, or give one to a crystal that really has none."], "caution": "The crystal's structure or ground state is in some doubt; see the notes after the results.", "structure": {"cell": {"a": 6.023, "b": 6.023, "c": 6.024, "alpha": 60.23, "beta": 60.23, "gamma": 60.51}, "sites": [["Ba", "2i", 0.2475, 0.2513, 0.2501], ["In", "1a", 0, 0, 0], ["Pu", "1h", 0.5, 0.5, 0.5], ["O", "2i", 0.2181, 0.7306, 0.286], ["O", "2i", 0.235, 0.7139, 0.7817], ["O", "2i", 0.3011, 0.2038, 0.7477]], "relaxed_in": "r²SCAN", "starting_structure": "a calculated one from the Alexandria database"}, "values": {"band_gap_eV": 2.71, "gap_type": "indirect", "valence_top_at": "zone-boundary point k = (0, 0.5, 0)", "conduction_bottom_at": "zone-boundary point k = (0.5, 0.5, 0.5)", "least_direct_gap_eV": 2.82, "least_direct_gap_at": "zone-boundary point k = (0, 0.5, 0)", "band_gap_with_spin_orbit_eV": null}, "ground_state": {"method": "r²SCAN", "program": "dft", "energy_above_hull_meV_per_atom": 0, "band_gap_eV": 1.19, "band_gap_with_spin_orbit_eV": 1.16, "magnetic_order": "ferromagnetic", "kind_of_order_is_decided_in_this_method": false}, "notes_on_the_results": {"notes": ["Both edges belong to the majority spin.", "HSE06 with spin–orbit coupling isn't set up here for magnets. The change that the coupling makes in r²SCAN would leave a gap of 2.68 eV, but what it does to this partly filled shell there needn't hold in HSE06.", "The remaining notes are on the crystal's structure and ground state.", "The crystal's relaxation began in space group I4/m with 10 atoms in the primitive cell, and didn't keep that symmetry.", "The ground state's moments on plutonium are the spins alone, without the orbital moments that spin–orbit coupling brings. The real moments on plutonium, and their order, may be quite different, or they may vanish.", "The magnetic order is undecided, since an order that lay near or below parallel spins in rougher runs has no final run on this structure."]}, "run_times": {"this_property": ["HSE06 single point with band energies, 2 runs (10 atoms, 60 k-points, bands at 7 k-points, spin-polarised): 12 to 22 min each on 16 vCPUs.", "PBEsol+U single point, 2 runs (10 atoms, 3×3×3 k-mesh, spin-polarised): 16 to 21 s each on 4 vCPUs (Intel Xeon).", "PBEsol+U search for the lowest filling of the orbitals (10 atoms, 3×3×3 k-mesh, spin-polarised, light settings): 56 s on 4 vCPUs (Intel Xeon).", "HSE06 single point with band energies, with its SCF unconverged (10 atoms, 60 k-points, bands at 7 k-points, spin-polarised): 2.8 min on 16 vCPUs (Intel Xeon).", "Together these used 10 vCPU-hours."]}}